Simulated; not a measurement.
{"formula": "NiRu2", "space_group": "C2/c", "property": "magnetic ground state among collinear orders", "method": {"name": "r²SCAN", "program": "dft", "known_error": "On metals of V to Ni other than oxides and halides in our tests, it told rightly whether a magnet has a net moment or is an antiferromagnet in 82 of 96, made strong magnets' net moments 14% too large on average, and gave moments to 13 of 22 that have no magnetic order. Its competing phases and elements may have used any of our builds. Put on one zero, their energies agreed within 0.13 meV per atom in nine of ten, but about one magnetic run in fifty ended in another state."}, "notes": ["The moments are spins alone, and a site's is that within a sphere whose radius is about 0.4 of its atom's shortest bond.", "Moments that are too large can reverse the polarisation's sign, as they do in iron.", "In our tests r²SCAN made most magnetic metals' net moments too large, a few by over half. A weak moment can be several times too large, and even a large one may not be real."], "caution": "Some of these results are doubtful; see the notes after them.", "values": {"magnetic_order": "ferromagnetic", "kind_of_order_is_decided_in_this_method": false, "net_moment_μB_per_formula_unit": 0.22, "magnetisation_T": 0.067, "site_moments_μB": {"Ni": 0.15, "Ru": 0.04}, "spin_polarisation_at_fermi_level_percent": -4, "list_of_orders": [{"order": "parallel spins", "energy_meV_per_magnetic_atom": 0}, {"order": "no moments", "energy_meV_per_magnetic_atom": 0.7}]}, "structure": {"cell": {"a": 7.854, "b": 4.537, "c": 5.034, "beta": 122.99}, "sites": [["Ni", "4e", 0, 0.083, 0.25], ["Ru", "8f", 0.1694, 0.4138, 0.7501]], "relaxed_in": "r²SCAN", "starting_structure": "a calculated one from the Alexandria database"}, "ground_state": {"method": "r²SCAN", "program": "dft", "energy_above_hull_meV_per_atom": 68}, "notes_on_the_results": {"notes": ["By their coarse meshes of k-points, the list's energies can be several meV off.", "The polarisation is averaged over about 0.1 eV, and is negative since it favours the minority spin.", "The magnetic order is undecided, since the lowest states are too close to rank with confidence. The values are for one of them. DFT often gives a metal weak moments that the real one lacks, so this one's may not be real.", "This is the lowest state found from 11 collinear starts. The list's distances and energies, per Ni, are from rougher runs with fewer k-points, on the structure relaxed from parallel spins. With the full k-points, and relaxed only where that promised a gain, the best other state lies 0.9 meV per Ni higher."]}}